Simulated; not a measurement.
{"formula": "MgGeN2", "space_group": "Cm", "property": "lattice thermal conductivity", "of": {"temperature_K": 600}, "method": {"name": "the phonons' Boltzmann equation with three-phonon, four-phonon and isotope scattering, and wave-like tunnelling between branches, on forces from r²SCAN", "program": "The DFT code, phono3py 4.13 and FourPhonon 1.3, with our own scripts for the force constants", "known_error": "In our test of r²SCAN near 300 K on 44 crystals that are bonded in three dimensions, it lay typically 13% above single crystals' measured values and 50% above polycrystals', and one in ten was off by a factor of 2."}, "notes": ["The conductivity is a mean over directions, for the perfect lattice as it is at 0 K, whether or not that survives to this temperature.", "The force constants were fitted to the forces in 178 randomly displaced supercells, with Born charges found by perturbation theory with r²SCAN.", "The strongest bonds set the cubic forces' share, which says little of a loosely held atom.", "The carriers' medians are weighted by the heat that each mode carries, and that of the free path needn't be the product of the other two. These medians follow whichever modes still carry the heat, so more scattering can raise them.", "Branches are counted from the lowest at each wavevector.", "The phonons' mesh has 1,350 wavevectors, and a listed mode's share of the heat is that of all its equivalent wavevectors together. The modes nearest Γ also stand for the longer waves that the mesh misses, so their shares, and those of the lowest frequencies, depend on the mesh.", "Tunnelling between branches is in the conductivity, and is left out of the shares of the heat and of the medians.", "The grains' walls are taken to scatter every phonon. The values by axis within one grain include tunnelling.", "The crystal is taken as perfectly ordered, and any mixing of its elements on one kind of site, as in a solid solution, would usually lower the conductivity, and greatly if their masses differ widely.", "An element's sites are numbered in the order in which the structure lists them.", "Wavevectors q are in the reciprocal axes of the conventional cell.", "The remaining notes are on the crystal's structure and ground state.", "The gap in r²SCAN is typically 20 to 30% too narrow, by our tests."], "structure": {"cell": {"a": 10.547, "b": 3.149, "c": 5.738, "beta": 98.56}, "sites": [["Mg", "2a", 0, 0, 0], ["Mg", "2a", 0.2491, 0, 0.7536], ["Ge", "2a", 0.4955, 0, 0.5144], ["Ge", "2a", 0.7463, 0, 0.2661], ["N", "2a", 0.2004, 0, 0.0944], ["N", "2a", 0.4428, 0, 0.7956], ["N", "2a", 0.6728, 0, 0.5405], ["N", "2a", 0.9296, 0, 0.3325]], "relaxed_in": "r²SCAN", "starting_structure": "a calculated one from the Alexandria database"}, "values": {"conductivity_W_per_m_K": 27, "conductivity_by_axis_W_per_m_K": {"a": 25, "b": 36, "c": 22}, "isotopically_pure_conductivity_W_per_m_K": 29, "conductivity_in_100_nm_grains_W_per_m_K": 16, "conductivity_by_axis_within_one_100_nm_grain_W_per_m_K": {"a": 14, "b": 23, "c": 12}, "frequency_below_which_heat_is_carried_in_100_nm_grains_cm-1": {"50%": 144, "90%": 287}, "percent_of_heat_by_the_lowest_three_branches_in_100_nm_grains": 65, "lattice_thermal_diffusivity_mm2_per_s": 8.7, "isochoric_heat_capacity_MJ_per_m3_K": 3.16, "heat_carriers": {"median_free_path_nm": 56, "median_speed_km_per_s": 4.4, "median_lifetime_ps": 13, "percent_of_heat_capacity_that_carries_half_the_heat": 1.6}, "frequency_below_which_heat_is_carried_cm-1": {"50%": 110, "90%": 253}, "percent_of_heat_by_frequency_cm-1": {"0 to 50": 12, "50 to 100": 33, "100 to 150": 25, "150 to 200": 13, "200 to 250": 7, "250 to 300": 6, "over 300": 5}, "percent_of_heat_by_branch": {"1": 30, "2": 27, "3": 21, "4": 4, "5": 3, "6": 3, "7 to 24": 12}, "modes_that_carry_the_most_heat": [{"branch": 3, "at": "q = (0, 1/15, 0)", "equivalent_wavevectors": 2, "frequency_cm-1": 62, "speed_km_per_s": 8.3, "lifetime_ps": 53, "percent_of_heat": 1.8}, {"branch": 1, "at": "q = (0, 0, 1/9)", "equivalent_wavevectors": 2, "frequency_cm-1": 30, "speed_km_per_s": 4.8, "lifetime_ps": 180, "percent_of_heat": 1.8}, {"branch": 3, "at": "q = (0, 0, 1/9)", "equivalent_wavevectors": 2, "frequency_cm-1": 51, "speed_km_per_s": 8.0, "lifetime_ps": 63, "percent_of_heat": 1.7}, {"branch": 3, "at": "q = (1/5, 0, 0)", "equivalent_wavevectors": 2, "frequency_cm-1": 56, "speed_km_per_s": 8.6, "lifetime_ps": 49, "percent_of_heat": 1.5}, {"branch": 2, "at": "q = (0, 1/15, 1/9)", "equivalent_wavevectors": 4, "frequency_cm-1": 48, "speed_km_per_s": 6.0, "lifetime_ps": 50, "percent_of_heat": 1.4}, {"branch": 3, "at": "q = (1/5, 1/15, 0)", "equivalent_wavevectors": 4, "frequency_cm-1": 75, "speed_km_per_s": 8.0, "lifetime_ps": 27, "percent_of_heat": 1.4}, {"branch": 2, "at": "q = (1/5, 1/15, 0)", "equivalent_wavevectors": 4, "frequency_cm-1": 51, "speed_km_per_s": 6.1, "lifetime_ps": 41, "percent_of_heat": 1.2}, {"branch": 3, "at": "q = (0, 1/15, 1/9)", "equivalent_wavevectors": 4, "frequency_cm-1": 80, "speed_km_per_s": 8.2, "lifetime_ps": 22, "percent_of_heat": 1.2}], "heat_capacity_weighted_anharmonic_linewidth_percent_of_frequency": 1.0, "cubic_forces_at_classical_thermal_displacements_percent_of_harmonic": 20, "four_phonon_percent_of_heat_carrying_phonons_scattering": 4, "tunnelling_percent_of_conductivity": 1}, "ground_state": {"method": "r²SCAN", "program": "dft", "energy_above_hull_meV_per_atom": 99, "magnetic_order": "none"}, "notes_on_the_results": {"notes": ["The conductivity would be 5% higher without four-phonon scattering, and 1% lower in the relaxation-time approximation.", "Our own correction for the longest sound waves, which phono3py's mesh samples poorly, gives 10% of the conductivity.", "By the fitted force constants, the lowest optical mode at Γ is 148 cm⁻¹, moving the atoms mostly along b, with 61% of its kinetic energy on Ge (33% on Ge2 and 28% on Ge1), 21% on Mg (13% on Mg1) and 18% on N; and the lowest mode of the waves that double the cell, at q = (0, 0, 1/2), is 98 cm⁻¹, moving the atoms mostly along b, with 77% of its kinetic energy on Ge (39% on Ge1 and 38% on Ge2) and 17% on N. A mode can be low because its atoms are heavy, so these shares needn't show which atom is held most loosely.", "A separate calculation of its harmonic spectrum, by frozen waves, found no imaginary mode at its own wavevectors.", "The remaining notes are on the crystal's structure and ground state.", "The crystal lies 99 meV per atom above another structure of this formula, one from the Materials Project in space group Pna2_1."]}, "run_times": {"this_property": ["Drawing of randomly displaced supercells: 1 s on 4 vCPUs (AMD EPYC).", "r²SCAN single point, 146 runs: from 7 s (24 atoms, 18 k-points) to 24 s (40 atoms, 12 k-points) on 4 vCPUs (AMD EPYC), summing to 37 min.", "r²SCAN single point, 36 runs: from 8 s (24 atoms, 60 k-points) to 15 s (40 atoms, 36 k-points) on 16 vCPUs (AMD EPYC), summing to 5.8 min.", "r²SCAN DFPT permittivity and Born charges with their ground state (8 atoms, 160 k-points, further k-points of its own for the field's response): 24 s on 16 vCPUs (AMD EPYC).", "phono3py and FourPhonon, phonon Boltzmann transport with three-phonon scattering and randomly sampled four-phonon processes, after a fit of force constants to given forces (8 atoms, 1,350 three-phonon q-points): 5.0 min on 16 vCPUs (Intel Xeon).", "Together these used 5.5 vCPU-hours."]}}